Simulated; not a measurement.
{"formula": "YAgMgF6", "space_group": "P4_2nm", "property": "point defect", "of": {"defect": "Ce on Y's site"}, "method": {"name": "r²SCAN supercell at one k-point, searched from several starting structures in PBEsol, corrected for its size, and set against HSE06's band edges", "program": "VASP 6.6.1, with our DFT code for the band edges and the permittivity, and pydefect 0.10.1 for the correction", "known_error": "Levels of a 4f shell weren't checked against measurement, but in r²SCAN Eu's lay 1.1 and 2.9 eV nearer the valence band, in two crystals, than an empirical model of spectra puts them; formation energies were 0.5 eV off for Schottky and Frenkel pairs, nearly all in halides, and a like calculation of neutral oxygen vacancies was 0.8 eV off."}, "notes": ["Charges from +1 to −3 were calculated, in a supercell of 72 atoms whose images lie 10.2 Å apart. There, at one mean-value k-point, away from Γ, VASP relaxed 24 defect structures with PBEsol, and then, with r²SCAN, the best at each charge that the defect held. A relaxation stops, often at its first step in the second functional, once it is predicted to gain under 4 meV more in the first or 8 meV in the second, and that gain is counted. One that runs out of steps may have up to 50 meV left. The size correction (after Kumagai and Oba) uses a static permittivity of 6.0 to 7.1 by axis.", "Only the nearest neighbours are listed, so longer bonds may be left out.", "The remaining notes are on the crystal's structure and ground state.", "r²SCAN puts Cu's and Ag's filled d levels too high, so such a compound's gap is typically 1 to 2 eV too narrow, and can close."], "caution": "Some of these results are doubtful; see the notes after them.", "structure": {"cell": {"a": 5.111, "c": 10.054}, "sites": [["Ag", "2a", 0, 0, 0], ["Y", "2a", 0, 0, 0.3283], ["Mg", "2a", 0, 0, 0.6669], ["F", "4c", 0.1736, 0.1736, 0.5092], ["F", "4c", 0.2011, 0.2011, 0.8031], ["F", "4c", 0.2267, 0.2267, 0.1856]], "relaxed_in": "r²SCAN", "starting_structure": "a calculated one from the Alexandria database"}, "values": {"stable_charges": null, "transition_levels": null, "formation_energy_with_fermi_level_at_valence_band_top_eV": null, "formation_energy_with_fermi_level_in_mid_gap_eV": null}, "ground_state": {"method": "r²SCAN", "program": "our DFT code", "energy_above_hull_meV_per_atom": 92, "magnetic_order": "none"}, "notes_on_the_results": {"notes": ["The band edges are HSE06's, by our DFT code, 4.9 eV apart. Aligned by the mean electrostatic potential, HSE06's valence-band top lies 1.09 eV below r²SCAN's, and its conduction-band bottom 0.52 eV above r²SCAN's, whose gap is 3.31 eV with the supercell's settings. Unless it is said below, a deep level stays put while those edges move, so its depth changes by that edge's shift.", "The defect's levels aren't settled, since at a charge of +1 a run didn't finish or didn't settle, and at a charge of −3 the whole cell rearranged. Started from the same rearrangement, the perfect supercell gains nothing that matters in PBEsol, so the rearrangement is the defect's own, and reaches too far for this cell.", "The study goes on without counting those runs of the defect, so none of the numbers below is settled. That leaves no calculated state at a charge of −3, though one there may be stable. It may lie far lower, so any formation energy below may be far too high, and any charge beyond those that were calculated is a guess. As the Fermi level rises through the gap, the defect's charge goes from +1 to 0, then −2. (+1/0) lies 1.47 eV above the valence-band top and 3.46 eV below the conduction-band bottom. (0/−2) lies 4.17 eV above the valence-band top and 0.76 eV below the conduction-band bottom. It takes more than one electron at once (negative U), and there the charge −1 lies 0.74 eV higher.", "At a charge of +1, it has 6 F at 2.19 to 2.22 Å, where Y had 6 F at 2.17 to 2.21 Å. At a charge of 0, with one unpaired electron and 97% of the atoms' spin on one Ce, it has 6 F at 2.28 to 2.33 Å, where Y had 6 F at 2.17 to 2.21 Å. At a charge of −2, with one unpaired electron and 97% of the atoms' spin on one Ce, it has 6 F at 2.32 to 2.38 Å, where Y had 6 F at 2.17 to 2.21 Å, and one Ag atom has moved 1.9 Å off its site.", "Formation energy, not settled: 0.44 eV with the Fermi level in mid-gap (−1.03 eV at the valence-band top and −1.09 eV at the conduction-band bottom), under the conditions of growth that favour the defect most, with chemical potentials, counted from the elements at 0 K, of −11.31 eV for Ce and −11.34 eV for Y, in equilibrium with solid YAgF₄ (structure by analogy), solid Ag₂F from the Materials Project, solid YF₃ from the Materials Project and solid Ce₆Ag₇F₃₁ (structure by analogy). Where the energy is below zero, the defect would form until it had moved the Fermi level. These energies put the crystal 92 meV per atom above its competing phases of other formulas, so it is taken as level with them, which narrows the chemical potentials' range or fixes them.", "At a charge of +1 the defect can capture an electron from the conduction-band bottom, which frees 3.46 eV. Its luminescence isn't settled, since its levels aren't, so these numbers are only for information. The atoms then move, by 1.8 amu^½ Å in mass-weighted distance, and give 1.12 eV to phonons, so the emission peaks at 2.34 eV. Of that relaxation, 0.54 eV is the correction for the cell's size, mostly for the ions' polarisation beyond it. The motion and its forces are only those within the cell. By the forces that set off that motion, the phonons' mean energy is 60 meV, and so the Huang–Rhys factor is 19. That makes the band 0.61 eV wide at half its height in the cold, and 0.67 eV at 300 K. The two states' parabolas cross 1.2 eV up, which is the classical barrier to capture without light. Any error in HSE06's gap passes into these energies.", "At a charge of +1 and −3 at least one starting structure didn't settle, or rearranged the whole cell, and is left out. Where Ce has a partly filled d or f shell, its levels are less sure, since r²SCAN misplaces such a shell. Spin–orbit coupling is left out, though it is strong in the f shell of Ce.", "These further numbers aren't settled. A state at a charge of −3 isn't counted, since the whole cell rearranged. If it is counted, then by r²SCAN's own states, at +1, 0, −1, −2 and −3, the uncounted state at a charge of −3 misses being stable by 1.47 eV."]}, "run_times": {"this_property": ["Our DFT code, r²SCAN single point (18 atoms, 75 k-points): 9 s on 4 vCPUs (Intel Xeon).", "Our DFT code, HSE06 single point with band energies (18 atoms, 18 k-points, bands at 1 k-point): 32 s on 16 vCPUs (AMD EPYC).", "Our DFT code, r²SCAN single point with band energies (18 atoms, 64 k-points, bands at 4 k-points): 12 s on 4 vCPUs (Intel Xeon).", "Our DFT code, r²SCAN DFPT Γ-point phonons, permittivity and Born charges with their ground state (18 atoms, 75 k-points, further k-points of its own for the field's response): 54 s on 16 vCPUs (AMD EPYC).", "pydefect, finite-size charge corrections, 20 runs: 2 to 5 s each on 4 vCPUs, summing to 57 s.", "Its runs, timed or not, include those on the perfect crystal, and any on an element, but not those behind its hull of competing phases."]}}